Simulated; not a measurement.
{"defect": "interstitial Si", "place": "5.4 Å into the Si from interface 1, Si(001) under SiO₂", "stack": "SiO₂ on Si(001) (model 3)", "series": ["interstitial Si in a stack of SiO₂ on Si(001) (model 3), by its depth at interface 1, Si(001) under SiO₂"], "model": "The clean cell has 208 atoms and is 10.9 × 10.9 Å in the plane. It repeats 18 Å of Si and 12 Å of amorphous SiO₂, with no vacuum. In the plane the Si has r²SCAN's lattice constant (a = 5.444 Å). The film is one small, fully bonded network of about 2.2 g/cm³, which stands in for the glass. The channel's atoms with one, two and three bonds to O number 2, 5 and 2 at interface 1, and 2, 5 and 0 at interface 2. The cell is one of 48 networks that were annealed by switching bonds under a model of springs, with six H atoms on chosen sorts of site. The learned potential PET-MAD relaxed the lowest, and r²SCAN chose among eight for a low energy, a clean gap, a small field in the channel and a usual density. The cell was aged until 47 anneals and pushes with PET-MAD proposed nothing that r²SCAN put 0.01 eV lower. r²SCAN then relaxed its atoms and its period. A real interface has many local structures, and this is only one. The disorder of so small a cell leaves a built-in field of about 0.5 V/nm in the film, in HSE06, which shifts its levels with depth.", "method": "Plane-wave PAW DFT in our DFT code, with waves that fade out about a cutoff of 510 eV and end at 561, the one k-point (¼, ¼, ¼) and 0.01 eV of Gaussian smearing. The meta-GGA r²SCAN and the screened hybrid HSE06 each relaxed all the atoms, at a fixed lattice. The learned potential PET-MAD, which knows no charge, relaxed 68 starts near this site and proposed 30 forms. Rough neutral single points, and then the relaxed states' orbitals, suggested which charges could be stable with the Fermi level between about -0.3 and 1.4 eV on HSE06's scale below. No charge past ±4 was tried, nor past ±2 in a cell that differs from the clean one only by an O atom or an added H. r²SCAN relaxed the likeliest forms, and some that were built by rule, with the charge +4, +3, +2, +1, 0, −1 or −2. In each charge that it held, it also relaxed any new form among the lowest two that another learned potential found from those forms and 32 or more distortions. That search had two rounds, whose starts and forms are counted together, repeats included. The second had more and other distortions, and handed up to twice as many forms to r²SCAN. HSE06 relaxed the lowest of them and further starts, with the charge +2, +1, 0, −1 or −2. Each charge's lowest state was then solved again, in every functional, with a free spin and a search for lower electronic states. A charge counts only if it stays at the defect. Its periodic images are removed by this study's own solution of Komsa and Pasquarello's model, with a Gaussian charge and a fitted dipole between layers of calculated permittivity, lined up at the far atoms. As a check, HSE06 relaxed each state again in a cell of twice the area, without that search. A layer's band edges are calculated apart, in the same functional on a k-mesh, and lined up by the potential at its inner atoms. They are the bulk material's, and lack a thin layer's confinement, though a monolayer's are those of the lone sheet. A crystal's have r²SCAN's shift from spin–orbit coupling, which nothing else has, and a glass's lie in the tails of its bands. No energy has vibrations or temperature.", "known_errors": "Against 10 measured levels of dangling bonds at Si and SiC under SiO₂, HSE06 was 0.58 eV off on average (28% of the gap). That failed our check, as it did no better between like cases than predicting no change. On Si its +1/0 levels were on average 0.31 eV too low (28%), and its 0/−1 levels 0.13 eV too high (12%). On SiC those of a C adatom over a second-layer C, which may not be the measured centre, were 2.01 eV too high (62%). Against 46 measured levels of main-group defects in bulk crystals, placed in the middle of such stacks' channels, HSE06 gave a value for 43, and was 0.13 eV off on average (7% of the gap). That missed our marks, but beat predicting no change between like cases. Against 24 measured levels of transition metals placed likewise, HSE06 was 0.18 eV off on average (13% of the gap). That passed our check. Against 9 measured levels in insulators, which are less surely assigned, HSE06 gave a value for 7, and was 0.54 eV off on average (8% of the insulator's calculated gap), mostly too low. That missed our marks, but beat predicting no change between like cases. Against 36 measured valence offsets at insulators, HSE06 was 0.73 eV off on average (36% of their size), mostly too low. That missed our marks, but beat predicting no change between like cases. HSE06's isotropic hyperfine couplings were a median of 22% from 9 measured ones. That missed our marks, but beat predicting no change between like cases. This stack's HSE06 barrier for holes from Si into amorphous SiO₂, as a mean over its interfaces, is 0.69 eV (15%) under the median of 4 laboratories' measurements. This stack's HSE06 barrier for electrons from the valence edge of Si into amorphous SiO₂, as a mean over its interfaces, is 0.55 eV (13%) under the median of 2 laboratories' measurements. A 4×4 k-mesh moved r²SCAN's formation energies of seven defects by up to 0.03 eV (about 1%) in a stack on Si that is 12 Å wide, and a Si vacancy's by 0.18 eV (about 5%) in one of 11 Å. The search for forms had one round unless the method says two, and it can miss a lower one, above all in a glass. After one round, a harder search put some charge over 0.1 eV lower in r²SCAN in 18 of 70 random defects, by 0.55 eV on average (19% of those formation energies) and up to 1.3. After two, a third round did so in 8 of 50 others, by 0.47 eV on average (23% of those formation energies) and up to 1.0. A state with fewer than two unpaired electrons had our DFT code's light search for lower electronic states, and its standard one lowered none of 180 such states. In 139 defects, VASP's r²SCAN levels on the same structures differed by 0.02 eV on average (0.8% of the first layer's HSE06 gap).", "notes": ["In HSE06's charge 0 and −1 the added atom has displaced one of the stack's own, which leaves Si72 as the interstitial. ", "In charge +2 it lies 7.5 Å into the Si from interface 2, Si(001) under SiO₂.", "In charge +1 it lies 7.3 Å into the Si from interface 1, Si(001) under SiO₂.", "At a level outside the gap of Si, one of the two charges would in time give its carrier to those bands. It stays at the defect here, since this thin cell's gap is wider or its own atoms hold it."], "conventions": "Edges, levels and orbitals count from each functional's own valence edge of Si, where that layer comes nearest to the defect. A formation energy has the Fermi level there, and exchanges atoms with Si. A solid element has its r²SCAN structure, a dense k-mesh, and no spin unless it's Cr, Mn, Fe, Co or Ni. Atoms keep their numbers in the clean stack. The near atoms' places count from the defect's centre, with z across the layers. Each is at its periodic image nearest that, so a bond may cross the cell's edge. An IAO charge is an atom's charge in our DFT code's intrinsic atomic orbitals. A distortion includes any shift of whole layers against each other, which so small a cell can exaggerate.", "band_edges_eV": {"HSE06": {"Si": {"valence": 0.0, "conduction": 1.13}, "amorphous SiO₂": {"valence": -3.41, "conduction": 4.06}}, "HISS": {"Si": {"valence": 0.0, "conduction": 1.41}, "amorphous SiO₂": {"valence": -3.91, "conduction": 4.63}}, "TASK": {"Si": {"valence": 0.0, "conduction": 1.0}, "amorphous SiO₂": {"valence": -3.22, "conduction": 5.28}}, "r²SCAN": {"Si": {"valence": 0.0, "conduction": 0.76}, "amorphous SiO₂": {"valence": -2.83, "conduction": 3.53}}, "G₀W₀ from HSE06, in the bulk crystal, on HSE06's scale, with no like correction to the defect's levels": {"known_error": "G₀W₀'s edges aren't shown to be better than the hybrids'. It has no vertex terms or vibrations, its gap of Si is 1.41 eV, or 26% over the 1.12 measured at room temperature, and a start from r²SCAN made seven crystals' gaps 6 to 15% narrower.", "Si": {"valence": -0.55, "conduction": 0.86}}}, "lowest held charges as the Fermi level rises through the gap of Si": {"HSE06": ["+2", "0"], "HISS": ["+2", "0"], "TASK": ["+2", "0"], "r²SCAN": ["+2", "+1", "0"]}, "charge_transition_levels": [{"charges": "+2/+1", "eV": {"HSE06": 0.59, "HISS": 0.74, "TASK": 0.38, "r²SCAN": 0.35}, "against Si": {"in the gap": ["HSE06", "HISS", "TASK", "r²SCAN"]}, "in_HSE06": {"both_charges_can_be_the_lowest": false, "mass_weighted_distortion_angstrom_root_u": 22.6, "note": "The two charges differ in their bonds, so the distortion and any relaxation energy include that rebonding, which may have a barrier.", "from the edges of Si, eV": {"over_valence": 0.59, "under_conduction": 0.54}, "from the edges of amorphous SiO₂, eV": {"over_valence": 4.0, "under_conduction": 3.47}, "at the fixed atoms of charge +1": {"vertical_level_eV": 0.25, "relaxation_energy_eV": 0.34}, "eV in a cell of twice the area": 0.61}}, {"charges": "+2/0", "eV": {"HSE06": 0.53, "HISS": 0.7, "TASK": 0.33, "r²SCAN": 0.35}, "against Si": {"in the gap": ["HSE06", "HISS", "TASK", "r²SCAN"]}, "in_HSE06": {"both_charges_can_be_the_lowest": true, "mass_weighted_distortion_angstrom_root_u": 22.3, "note": "The two charges differ in their bonds, so the distortion and any relaxation energy include that rebonding, which may have a barrier.", "from the edges of Si, eV": {"over_valence": 0.53, "under_conduction": 0.6}, "from the edges of amorphous SiO₂, eV": {"over_valence": 3.94, "under_conduction": 3.53}, "eV in a cell of twice the area": 0.58}}, {"charges": "+1/0", "eV": {"HSE06": 0.47, "HISS": 0.66, "TASK": 0.27, "r²SCAN": 0.35}, "against Si": {"in the gap": ["HSE06", "HISS", "TASK", "r²SCAN"]}, "in_HSE06": {"both_charges_can_be_the_lowest": false, "mass_weighted_distortion_angstrom_root_u": 10.4, "note": "The two charges differ in their bonds, so the distortion and any relaxation energy include that rebonding, which may have a barrier.", "from the edges of Si, eV": {"over_valence": 0.47, "under_conduction": 0.66}, "from the edges of amorphous SiO₂, eV": {"over_valence": 3.88, "under_conduction": 3.59}, "at the fixed atoms of charge 0": {"vertical_level_eV": 0.01, "relaxation_energy_eV": 0.46}, "eV in a cell of twice the area": 0.55}}, {"charges": "0/−1", "eV": {"HSE06": 1.23, "HISS": 1.49, "TASK": 1.09, "r²SCAN": 0.95}, "against Si": {"over the conduction edge": ["HSE06", "HISS", "TASK", "r²SCAN"]}, "in_HSE06": {"both_charges_can_be_the_lowest": true, "from the edges of Si, eV": {"over_valence": 1.23, "under_conduction": -0.11}, "from the edges of amorphous SiO₂, eV": {"over_valence": 4.64, "under_conduction": 2.83}, "at the fixed atoms of charge −1": {"vertical_level_eV": 1.13, "relaxation_energy_eV": 0.11}, "eV in a cell of twice the area": 1.19}}], "U = E(q+1) + E(q−1) − 2E(q), in eV, by q": {"+1": {"HSE06": -0.12, "HISS": -0.08, "TASK": -0.11, "r²SCAN": 0.0}, "0": {"HSE06": 0.76, "HISS": 0.83, "TASK": 0.82, "r²SCAN": 0.6}, "−1": {"r²SCAN": 0.41}}, "charge_states": [{"charge": "+2", "formation_energy_eV": {"HSE06": 2.94, "HISS": 3.07, "r²SCAN": 3.29}, "in_HSE06": {"net_spin_moment_mu_B": 0, "atoms": [{"atom": "Si209", "bonds_angstrom": {"Si51": 2.456, "Si54": 2.474, "Si40": 2.488, "Si33": 2.495}, "bond_angles_degrees": [109.1, 109.1, 109.4, 109.5, 109.7, 110.1], "iao_charge": 0.29}], "new_bonds_angstrom": {"Si33–Si209": 2.5, "Si40–Si209": 2.49, "Si51–Si209": 2.46, "Si54–Si209": 2.47}, "largest_move_of_a_host_atom_angstrom": {"within 5 Å": 0.13, "beyond": 0.05}, "included_correction_for_periodic_images_eV": 0.18, "near_atoms_angstrom": {"Si72": [0.6, -0.81, 0.81], "Si57": [2.02, 0.59, -0.47], "Si64": [-0.72, -2.14, -0.57], "Si78": [-0.8, 0.56, 2.12], "Si54": [0.59, 2.02, -1.81], "Si55": [-2.1, -0.75, -1.88], "Si69": [-2.15, 2.0, 0.87], "Si46": [-0.76, 0.62, -3.25], "Si62": [-0.78, 3.4, -0.44], "Si61": [-3.46, 0.65, -0.54], "Si75": [1.95, -2.2, 2.14], "Si209": [2.01, 0.6, -3.25], "Si86": [0.59, 1.92, 3.37], "Si51": [3.42, -0.83, -1.83], "Si65": [3.42, 1.97, 0.84], "Si56": [0.65, -3.5, -1.89], "Si71": [-2.04, -3.47, 0.84], "Si40": [0.56, -0.85, -4.67], "Si33": [3.45, 2.04, -4.69]}}, "change of HSE06's formation energy in a cell of twice the area, eV": 0.03, "higher_forms_without_the_electronic_search": {"r²SCAN": [{"eV_higher": 0.04, "net_spin_moment_mu_B": 0, "new_bonds_angstrom": {"Si51–Si209": 2.46, "Si56–Si209": 2.46, "Si67–Si209": 2.47, "Si72–Si209": 2.47}}]}}, {"charge": "+1", "formation_energy_eV": {"HSE06": 3.53, "HISS": 3.81, "r²SCAN": 3.64}, "in_HSE06": {"net_spin_moment_mu_B": 1, "atoms": [{"atom": "Si209", "bonds_angstrom": {"Si72": 2.413, "Si55": 2.433, "Si69": 2.435, "Si78": 2.436, "Si61": 2.53, "Si64": 2.559}, "iao_charge": 0.07}], "new_bonds_angstrom": {"Si55–Si209": 2.43, "Si61–Si209": 2.53, "Si64–Si209": 2.56, "Si69–Si209": 2.44, "Si72–Si209": 2.41, "Si78–Si209": 2.44}, "largest_move_of_a_host_atom_angstrom": {"within 5 Å": 0.18, "beyond": 0.05}, "hirshfeld_spins": {"Si209": 0.2, "Si69": 0.07, "Si72": 0.06, "Si78": 0.05}, "hyperfine_couplings_MHz": [{"atom": "Si209", "isotope": "Si-29", "isotropic": -50.9, "principal_values": [-119.8, -16.7, -16.3]}, {"atom": "Si69", "isotope": "Si-29", "isotropic": -71.9, "principal_values": [-84.9, -65.6, -65.2]}, {"atom": "Si72", "isotope": "Si-29", "isotropic": -59.9, "principal_values": [-70.9, -54.6, -54.0]}, {"atom": "Si55", "isotope": "Si-29", "isotropic": -15.6, "principal_values": [-19.4, -14.1, -13.4]}], "localised_orbitals": [{"eV": 0.29, "spin": "up", "filling": 1.0, "share_on_the_near_atoms": 0.63, "largest_shares": {"Si209": 0.19, "Si69": 0.06, "Si72": 0.06, "Si78": 0.04}}], "included_correction_for_periodic_images_eV": 0.04, "near_atoms_angstrom": {"Si209": [-0.99, 0.38, -0.28], "Si72": [0.77, -0.85, 0.84], "Si57": [2.07, 0.59, -0.54], "Si64": [-0.72, -2.15, -0.6], "Si78": [-0.82, 0.53, 2.15], "Si54": [0.64, 1.96, -1.88], "Si55": [-2.16, -0.8, -2.05], "Si69": [-2.19, 2.14, 0.9], "Si46": [-0.71, 0.62, -3.31], "Si62": [-0.71, 3.38, -0.52], "Si61": [-3.49, 0.64, -0.56], "Si75": [2.03, -2.29, 2.19], "Si86": [0.6, 1.94, 3.33], "Si51": [3.39, -0.76, -1.93], "Si65": [3.43, 1.97, 0.8], "Si56": [0.7, -3.49, -1.93], "Si71": [-2.04, -3.46, 0.83]}}, "change of HSE06's formation energy in a cell of twice the area, eV": 0.05, "higher_forms_without_the_electronic_search": {"HSE06": [{"eV_higher": 0.23, "net_spin_moment_mu_B": 1, "new_bonds_angstrom": {"Si57–Si209": 2.3, "Si64–Si209": 2.4, "Si71–Si72": 2.55, "Si72–Si88": 2.64, "Si72–Si209": 2.31, "Si78–Si209": 2.35}, "broken_bonds_angstrom": {"Si57–Si72": 4.46, "Si72–Si78": 2.78}}], "r²SCAN": [{"eV_higher": 0.03, "net_spin_moment_mu_B": 1, "new_bonds_angstrom": {"Si40–Si209": 2.39, "Si43–Si209": 2.54, "Si46–Si209": 2.54, "Si55–Si209": 2.41, "Si56–Si209": 2.4, "Si64–Si209": 2.49}}, {"eV_higher": 0.09, "net_spin_moment_mu_B": 1, "new_bonds_angstrom": {"Si46–Si209": 2.4, "Si54–Si209": 2.52, "Si55–Si209": 2.49, "Si57–Si209": 2.44, "Si64–Si209": 2.41, "Si72–Si209": 2.54}}, {"eV_higher": 0.16, "net_spin_moment_mu_B": 1, "new_bonds_angstrom": {"Si57–Si209": 2.34, "Si64–Si209": 2.43, "Si71–Si72": 2.42, "Si72–Si80": 2.49, "Si72–Si88": 2.42, "Si72–Si209": 2.42, "Si75–Si209": 2.5, "Si78–Si209": 2.37}, "broken_bonds_angstrom": {"Si57–Si72": 4.73, "Si72–Si78": 3.06}}]}}, {"charge": "0", "formation_energy_eV": {"HSE06": 4.0, "HISS": 4.48, "r²SCAN": 3.99}, "in_HSE06": {"net_spin_moment_mu_B": 0, "atoms": [{"atom": "Si209", "bonds_angstrom": {"Si57": 2.314, "Si72": 2.374, "Si78": 2.411, "Si64": 2.419}, "bond_angles_degrees": [62.2, 64.3, 112.0, 117.2, 118.2, 122.0], "iao_charge": -0.09}, {"atom": "Si57", "bonds_angstrom": {"Si209": 2.314, "Si51": 2.332, "Si65": 2.352, "Si54": 2.354}, "bond_angles_degrees": [78.2, 110.9, 111.9, 112.9, 118.4, 119.6], "iao_charge": -0.01, "iao_charge_in_the_clean_stack": 0.0}, {"atom": "Si72", "bonds_angstrom": {"Si75": 2.309, "Si209": 2.374, "Si64": 2.476, "Si78": 2.547, "Si71": 2.633}, "iao_charge": -0.03, "iao_charge_in_the_clean_stack": 0.0}], "new_bonds_angstrom": {"Si57–Si209": 2.31, "Si64–Si209": 2.42, "Si71–Si72": 2.63, "Si72–Si209": 2.37, "Si78–Si209": 2.41}, "broken_bonds_angstrom": {"Si57–Si72": 4.0}, "largest_move_of_a_host_atom_angstrom": {"within 5 Å": 1.48, "beyond": 0.2}, "localised_orbitals": [{"eV": 0.04, "spin": "both", "filling": 1.0, "share_on_the_near_atoms": 0.55, "largest_shares": {"Si209": 0.17, "Si72": 0.12, "Si64": 0.03, "Si47": 0.03}}], "included_correction_for_periodic_images_eV": 0.0, "near_atoms_angstrom": {"Si209": [0.0, 0.0, 0.0], "Si57": [2.1, 0.7, -0.66], "Si72": [-0.11, -1.73, 1.63], "Si78": [-0.94, 0.63, 2.13], "Si64": [-0.76, -2.18, -0.72], "Si55": [-2.09, -0.64, -1.91], "Si54": [0.71, 2.07, -1.97], "Si69": [-2.19, 2.09, 0.84], "Si46": [-0.69, 0.68, -3.28], "Si62": [-0.7, 3.34, -0.54], "Si61": [-3.47, 0.69, -0.54], "Si75": [2.02, -2.41, 2.2], "Si86": [0.59, 1.88, 3.32], "Si51": [3.4, -0.76, -1.95], "Si65": [3.42, 1.98, 0.8], "Si56": [0.74, -3.49, -1.94], "Si71": [-2.0, -3.42, 0.93]}}, "change of HSE06's formation energy in a cell of twice the area, eV": 0.14, "higher_forms_without_the_electronic_search": {"HSE06": [{"eV_higher": 0.25, "net_spin_moment_mu_B": 0, "new_bonds_angstrom": {"Si55–Si209": 2.34, "Si56–Si209": 2.47, "Si59–Si64": 2.38, "Si64–Si70": 2.36, "Si64–Si80": 2.38, "Si64–Si209": 2.42, "Si71–Si209": 2.47, "Si72–Si209": 2.33}, "broken_bonds_angstrom": {"Si55–Si64": 4.65, "Si64–Si72": 3.42}}], "r²SCAN": [{"eV_higher": 0.04, "net_spin_moment_mu_B": 0, "new_bonds_angstrom": {"Si57–Si209": 2.31, "Si64–Si209": 2.42, "Si71–Si72": 2.61, "Si72–Si209": 2.37, "Si75–Si209": 2.42}, "broken_bonds_angstrom": {"Si57–Si72": 4.01}}, {"eV_higher": 0.1, "net_spin_moment_mu_B": 0, "new_bonds_angstrom": {"Si55–Si209": 2.35, "Si56–Si209": 2.48, "Si59–Si64": 2.37, "Si64–Si70": 2.36, "Si64–Si80": 2.37, "Si64–Si209": 2.41, "Si71–Si209": 2.47, "Si72–Si209": 2.33}, "broken_bonds_angstrom": {"Si55–Si64": 4.64, "Si64–Si72": 3.43}}, {"eV_higher": 0.14, "net_spin_moment_mu_B": 0, "new_bonds_angstrom": {"Si40–Si209": 2.38, "Si43–Si209": 2.39, "Si46–Si209": 2.39, "Si51–Si209": 2.36, "Si54–Si209": 2.37, "Si57–Si209": 2.36}}, {"eV_higher": 0.23, "net_spin_moment_mu_B": 0, "new_bonds_angstrom": {"Si46–Si209": 2.39, "Si54–Si209": 2.38, "Si55–Si209": 2.36, "Si57–Si209": 2.41, "Si64–Si209": 2.39, "Si72–Si209": 2.39}}, {"eV_higher": 0.4, "net_spin_moment_mu_B": 0, "new_bonds_angstrom": {"Si51–Si209": 2.46, "Si54–Si209": 2.46, "Si57–Si209": 2.41, "Si72–Si209": 2.33}, "broken_bonds_angstrom": {"Si57–Si72": 3.96}}]}}, {"charge": "−1", "formation_energy_eV": {"HSE06": 5.24, "HISS": 5.97, "r²SCAN": 4.94}, "in_HSE06": {"net_spin_moment_mu_B": 1, "atoms": [{"atom": "Si209", "bonds_angstrom": {"Si57": 2.292, "Si64": 2.387, "Si78": 2.399, "Si72": 2.415}, "bond_angles_degrees": [62.3, 63.2, 110.0, 114.9, 119.8, 121.0], "iao_charge": -0.16}, {"atom": "Si57", "bonds_angstrom": {"Si209": 2.292, "Si51": 2.331, "Si65": 2.343, "Si54": 2.355}, "bond_angles_degrees": [77.0, 111.9, 112.0, 112.6, 117.8, 120.3], "iao_charge": -0.01, "iao_charge_in_the_clean_stack": 0.0}, {"atom": "Si72", "bonds_angstrom": {"Si75": 2.268, "Si209": 2.415, "Si78": 2.491, "Si64": 2.516}, "bond_angles_degrees": [57.8, 58.5, 103.0, 111.5, 116.1, 124.1], "iao_charge": -0.17, "iao_charge_in_the_clean_stack": 0.0}], "new_bonds_angstrom": {"Si57–Si209": 2.29, "Si64–Si209": 2.39, "Si72–Si209": 2.42, "Si78–Si209": 2.4}, "broken_bonds_angstrom": {"Si57–Si72": 3.97}, "largest_move_of_a_host_atom_angstrom": {"within 5 Å": 1.45, "beyond": 0.18}, "hirshfeld_spins": {"Si72": 0.18, "Si209": 0.08, "Si55": 0.05, "Si64": 0.05}, "hyperfine_couplings_MHz": [{"atom": "Si55", "isotope": "Si-29", "isotropic": -127.7, "principal_values": [-137.5, -123.9, -121.7]}, {"atom": "Si71", "isotope": "Si-29", "isotropic": -117.1, "principal_values": [-123.3, -115.7, -112.3]}, {"atom": "Si72", "isotope": "Si-29", "isotropic": -43.2, "principal_values": [-98.8, -16.1, -14.7]}, {"atom": "Si209", "isotope": "Si-29", "isotropic": -17.9, "principal_values": [-46.0, -4.7, -3.1]}], "localised_orbitals": [{"eV": 0.31, "spin": "down", "filling": 1.0, "share_on_the_near_atoms": 0.59, "largest_shares": {"Si72": 0.13, "Si209": 0.11, "Si75": 0.07, "Si69": 0.05}}, {"eV": 0.4, "spin": "up", "filling": 1.0, "share_on_the_near_atoms": 0.57, "largest_shares": {"Si209": 0.18, "Si72": 0.14}}, {"eV": 0.46, "spin": "down", "filling": 1.0, "share_on_the_near_atoms": 0.57, "largest_shares": {"Si209": 0.17, "Si72": 0.16, "Si64": 0.03}}, {"eV": 1.17, "spin": "up", "filling": 1.0, "share_on_the_near_atoms": 0.56, "largest_shares": {"Si72": 0.17, "Si209": 0.08, "Si55": 0.05, "Si64": 0.05}}], "included_correction_for_periodic_images_eV": 0.04, "near_atoms_angstrom": {"Si209": [0.02, 0.02, -0.02], "Si57": [2.11, 0.71, -0.65], "Si64": [-0.76, -2.14, -0.66], "Si78": [-0.88, 0.61, 2.13], "Si72": [-0.02, -1.69, 1.69], "Si54": [0.69, 2.06, -1.96], "Si55": [-2.12, -0.7, -1.94], "Si69": [-2.17, 2.07, 0.84], "Si46": [-0.71, 0.66, -3.26], "Si62": [-0.71, 3.34, -0.53], "Si61": [-3.45, 0.67, -0.55], "Si75": [2.08, -2.37, 2.23], "Si86": [0.62, 1.89, 3.32], "Si51": [3.4, -0.75, -1.94], "Si56": [0.7, -3.47, -1.91], "Si65": [3.43, 1.98, 0.81], "Si71": [-2.0, -3.44, 0.87]}}, "change of HSE06's formation energy in a cell of twice the area, eV": 0.09, "higher_forms_without_the_electronic_search": {"r²SCAN": [{"eV_higher": 0.04, "net_spin_moment_mu_B": 1, "new_bonds_angstrom": {"Si55–Si209": 2.28, "Si56–Si209": 2.46, "Si64–Si209": 2.42, "Si72–Si209": 2.43}, "broken_bonds_angstrom": {"Si55–Si64": 3.96}}, {"eV_higher": 0.25, "net_spin_moment_mu_B": 1, "new_bonds_angstrom": {"Si46–Si209": 2.31, "Si55–Si209": 2.41, "Si61–Si209": 2.39, "Si64–Si209": 2.59}, "broken_bonds_angstrom": {"Si46–Si55": 3.87}}, {"eV_higher": 0.33, "net_spin_moment_mu_B": 1, "new_bonds_angstrom": {"Si55–Si209": 2.4, "Si56–Si209": 2.5, "Si64–Si209": 2.43, "Si72–Si209": 2.3}, "broken_bonds_angstrom": {"Si64–Si72": 3.84}}, {"eV_higher": 0.53, "net_spin_moment_mu_B": 1, "new_bonds_angstrom": {"Si55–Si209": 2.31, "Si64–Si209": 2.25, "Si72–Si209": 2.3}, "broken_bonds_angstrom": {"Si55–Si64": 2.87, "Si64–Si72": 3.31}}]}}], "HSE06's levels beyond that range, without the electronic search, eV": {"−1/−2": 1.61}, "charges_tried_and_not_held": {"r²SCAN": {"+4": "a hole lay in the stack's own filled states, wholly or in part", "+3": "a hole lay in the stack's own filled states, wholly or in part"}}, "agreement_of_the_functionals": {"formation_energies_of_one_sign": "4 of 4"}, "run_times": ["r²SCAN relaxation in our DFT code (208 atoms): 37 s on 16 vCPUs (AMD EPYC).", "search of the defect's forms with the learned potential PET-MAD, 2 runs (209 atoms): 245 to 371 s each on 16 vCPUs (AMD EPYC, Intel Xeon).", "r²SCAN single point with a search for lower states in our DFT code (208 atoms): 67 s on 16 vCPUs (AMD EPYC).", "r²SCAN rough single points on the proposed forms in our DFT code, 8 runs (209 atoms): 70 to 99 s each on 16 vCPUs (AMD EPYC 9755, Intel Xeon 6975P-C).", "r²SCAN relaxation in our DFT code, 59 runs (208 to 209 atoms): 9 to 22 s each on one H100.", "relaxations with a learned potential, and not DFT, 10 runs (209 atoms): 6 to 26 s each on one shared H100.", "r²SCAN single point with a search for lower states in our DFT code, 6 runs (209 atoms): 10 to 12 s each on one H100.", "HSE06 relaxation in our DFT code, 2 runs (208 to 416 atoms): 17 to 32 s each on one H200.", "HSE06 single point with a search for lower states in our DFT code (208 atoms): 27 s on one H200.", "HSE06 relaxation in our DFT code, 14 runs (209 to 417 atoms): 13 to 56 s each on one H100.", "HSE06 single point with a search for lower states in our DFT code, 7 runs (209 atoms): 26 to 37 s each on one H100.", "HISS single point with a search for lower states in our DFT code, 4 runs (209 atoms): 41 to 46 s each on one H100.", "HISS single point with a search for lower states in our DFT code (208 atoms): 50 s on one H200.", "TASK single point with a search for lower states in our DFT code, 4 runs (209 atoms): 10 to 12 s each on one H100.", "TASK single point with a search for lower states in our DFT code (208 atoms): 72 s on 16 vCPUs (AMD EPYC)."]}